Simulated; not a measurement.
{"formula": "K2Tl2SnCl6", "space_group": "C2/m", "property": "refractive index and optical absorption", "method": {"name": "r²SCAN+rVV10 by independent particles, moved to HSE06's gap, without excitons, local fields, phonons or spin–orbit coupling", "program": "dft", "known_error": "In our tests on 54 crystals with direct gaps over 1.2 eV, it missed the refractive index measured below the gap by 3% on average, while Abbe numbers were about a quarter too high, and absorption near the edge was often only half the measured."}, "notes": ["If p, d or f levels of Tl form a band edge, spin–orbit coupling mixes them, which can shrink the spread between polarisations.", "The onsets share the error of HSE06's gap. In our tests on ten halides of Tl or Pb, HSE06 without spin–orbit coupling missed the measured gap by 0.3 eV on average, either way.", "In our tests on five halides of Tl or Pb, HSE06's gap with the coupling was 0.4 to 1.0 eV narrower than the measured one.", "Coordinates of k are in the reciprocal axes of the conventional cell.", "The remaining notes are on the crystal's structure and ground state.", "Without spin–orbit coupling, the gap in r²SCAN+rVV10 of a halide of Tl or Pb is typically about 10% too narrow.", "With spin–orbit coupling a gap in r²SCAN+rVV10 is usually too narrow, so it needn't be nearer the real one than the gap without."], "caution": "Some of these results are doubtful; see the notes after them.", "structure": {"cell": {"a": 7.785, "b": 12.862, "c": 7.577, "beta": 109.17}, "sites": [["K", "4g", 0, 0.3407, 0], ["Tl", "4h", 0, 0.1794, 0.5], ["Sn", "2a", 0, 0, 0], ["Cl", "4i", 0.22, 0, 0.7634], ["Cl", "8j", 0.2271, 0.1581, 0.2208]], "relaxed_in": "r²SCAN+rVV10", "starting_structure": "a calculated one from the Alexandria database"}, "values": {"refractive_index_at_long_wavelengths": 1.89, "electronic_permittivity": 3.58, "refractive_index_at_589_nm": 1.97, "refractive_index_at_589_nm_by_polarisation": {"at 32° from a": 1.91, "along b": 1.98, "at 51° from c": 2.0}, "birefringence_at_long_wavelengths": 0.059, "birefringence_at_589_nm": 0.085, "abbe_number": 16, "onset_of_direct_absorption_at_1_per_μm_eV": 3.63, "onset_above_band_gap_eV": 0.15, "onset_of_direct_absorption_at_10_per_μm_eV": 3.93, "direct_absorption_at_589_nm_per_μm": 0, "efficiency_of_an_ideal_solar_cell_0.5_μm_thick_by_direct_absorption_percent": 0.7}, "ground_state": {"method": "r²SCAN+rVV10", "program": "dft", "energy_above_hull_meV_per_atom": 50, "magnetic_order": "none"}, "notes_on_the_results": {"notes": ["Every transition is moved up by 0.55 eV, which makes the least direct gap 3.62 eV, as in HSE06. The band gap in HSE06 is 3.48 eV, and without phonons nothing is absorbed between the two.", "The transition across r²SCAN+rVV10's least direct gap, at the zone-boundary point k = (0, 1, 0), is allowed: its Kane energy 2|p|²/m is 1.39 eV, as a mean over polarisations.", "Some polarisation reaches 1 per μm at 3.62 eV, and at 3.92 eV all of them do, a spread of 0.30 eV. The first polarisation lies at 37° from a and the last at 14° from c, 87° apart.", "Up to 11 eV, the mean ε₂, smoothed by 0.1 eV, has peaks of 3.2 at 4.4 eV and 5.5 at 6.7 eV.", "Spin–orbit coupling, which is left out, narrows the least direct gap by 0.22 eV, and may move the onsets by as much."]}, "run_times": {"this_property": ["HSE06 single point with band energies (11 atoms, 3×3×3 k-mesh, bands at 5 k-points): 10 s on 16 vCPUs (AMD EPYC).", "r²SCAN+rVV10 single point with independent-particle optics (11 atoms, 60 k-points, 113 bands, k·p interpolation between the k-points): 45 s on 4 vCPUs (Intel Xeon).", "r²SCAN+rVV10 single point with independent-particle optics (11 atoms, 60 k-points, 1 k-point for the optics, 26 empty bands): 28 s on 4 vCPUs (Intel Xeon).", "Together these used 7.5 vCPU-minutes."]}}